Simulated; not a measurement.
{"material": "amorphous Hf₅₀Ta₅₀ oxide", "family": "amorphous high-κ oxides", "design": {"base": "Hf", "second": "Ta", "second_percent": 50, "third": null, "third_percent": 0, "fourth": null, "fourth_percent": 0, "nitrogen": 0}, "nominal_atomic_percent": {"Hf": 15.38, "O": 69.23, "Ta": 15.38}, "method": "One cell of this glass, which learned potentials quenched from the melt and DFT then relaxed. One cell's values scatter about the glass's. Springs kept the hot anions from pairing. So fast a quench leaves more disorder than a real glass has, and the composition may really crystallise or unmix. VASP then calculated the cells in r²SCAN+rVV10 at one k-point, without spin. A cell counts as relaxed if no force is over 0.15 eV/Å. A learned potential proposes how the ions follow a strain or a field, and directions in which it slides are pinned. That can leave one cell's modulus a fifth too high. The moduli are Voigt's averages, an upper bound. Neighbours are counted within 1.32 times the cation's usual distance to its three nearest anions, and their means are over the cations. The mean bond length averages each kind of bond's median. The formation energy is from the elements' crystals and molecules, whose runs had their own cutoff and k-meshes, with no correction. The electrons' responses are plain r²SCAN's. The spectrum is of independent electrons on a finer mesh, with the empty bands raised by HSE06's shift. Tauc's line is fitted where α is 30,000 to 200,000 per cm, and no gap is given where it ends well below the cells' lowest transitions. The index is at 633 nm, from ε∞ in a finite field, with that spectrum's dispersion.", "check_against_measurements": {"summary": "Against measurements on dense films and bulk glasses of oxides and oxynitrides, this method's mean error, and its root-mean-square error in a change, were: density 1% low and 5% (45 cases); Young's modulus 18% low and 21% (29 cases); index 1% high and 3% (34 cases); dielectric constant κ 3% low and 37% (76 cases); Tauc gap 13% low and 23% (31 cases, and 1 with no value). Over amorphous materials of all sorts, they were 1% high and 2% for 50 bond lengths, and 1% high and 13% for 53 coordination numbers. No formation energy or thermal conductivity was compared.", "properties": {"density": {"bar": "met", "least_change_taken_as_resolved": "12%"}, "Young's modulus": {"bar": "missed, with an error in a change of 21% (23% among films), against a bar of 11% and 64% for predicting no change", "least_change_taken_as_resolved": "26%"}, "refractive index": {"bar": "missed, with an error in a change of 4.1% among films, against a bar of 3.5% and 19% for predicting no change", "least_change_taken_as_resolved": "7%"}, "dielectric constant κ": {"bar": "missed, with an error in a change of 37% (45% among films), against a bar of 15% and 90% for predicting no change", "least_change_taken_as_resolved": "57%"}, "Tauc gap": {"bar": "missed, with an error in a change of 23%, against a bar of 9% and 39% for predicting no change", "least_change_taken_as_resolved": "26%"}, "mean bond length": {"bar": "missed, with an error in a change of 2.7% among films, against a bar of 2% and 22% for predicting no change", "least_change_taken_as_resolved": "4%"}, "mean coordination number": {"bar": "missed, with an error in a change of 13% (15% among films), against a bar of 10% and 69% for predicting no change", "least_change_taken_as_resolved": "17%"}}}, "atoms_in_the_cell": {"Hf": 16, "O": 72, "Ta": 16}, "density_g_per_cm3": 8.836, "youngs_modulus_gpa": 125.898, "mean_coordination": 6.344, "mean_bond_length_angstrom": 2.063, "formation_energy_ev_per_atom": -3.358, "static_dielectric_constant": 19.74, "refractive_index": 2.143, "tauc_gap_ev": 4.715, "bulk_modulus_gpa": 112.603, "shear_modulus_gpa": 47.919, "electronic_dielectric_constant": 4.425, "hse06_gap_between_levels_at_gamma_ev": 4.674, "failures": [], "structure_from_the_learned_potential": {"cubic_cell_side_angstrom": 10.944, "positions_angstrom": {"Hf": [[2.673, 1.089, 4.703], [9.991, 8.738, 3.082], [9.157, 10.363, 9.431], [6.634, 7.86, 7.293], [7.843, 10.7, 5.586], [6.67, 1.377, 8.595], [0.354, 6.833, 5.594], [6.882, 8.617, 2.704], [2.574, 9.681, 1.56], [0.785, 9.966, 6.425], [7.796, 1.259, 0.882], [3.725, 8.301, 4.582], [10.246, 4.885, 2.946], [5.234, 0.449, 2.92], [7.791, 2.67, 3.929], [4.399, 10.289, 7.316]], "O": [[3.835, 8.616, 0.228], [8.592, 1.751, 5.572], [5.582, 8.881, 8.935], [6.638, 0.895, 4.359], [9.165, 2.923, 1.063], [1.419, 8.269, 0.413], [9.978, 10.8, 5.777], [0.122, 8.189, 7.261], [7.249, 5.039, 10.404], [2.478, 6.724, 5.362], [2.44, 9.824, 7.936], [3.197, 4.822, 10.568], [9.34, 8.442, 1.163], [8.319, 8.684, 8.563], [5.929, 6.947, 3.525], [2.932, 8.185, 2.789], [2.522, 9.72, 5.304], [8.541, 0.708, 8.147], [5.116, 2.815, 9.896], [8.216, 6.39, 7.584], [10.608, 3.25, 6.578], [0.167, 8.621, 4.774], [2.145, 10.698, 10.582], [9.552, 5.433, 1.067], [7.723, 4.201, 5.727], [8.814, 3.946, 8.491], [6.392, 10.801, 7.105], [9.571, 0.29, 0.325], [0.537, 1.129, 3.731], [4.232, 2.125, 3.722], [3.9, 4.421, 6.081], [5.294, 9.483, 3.698], [0.093, 10.492, 8.548], [8.102, 4.619, 3.086], [3.995, 0.795, 6.105], [1.949, 3.001, 4.845], [8.365, 7.299, 3.31], [4.842, 8.518, 6.39], [4.439, 0.022, 0.802], [10.732, 5.819, 7.344], [9.885, 3.165, 4.038], [1.193, 1.001, 6.229], [2.294, 2.434, 9.831], [10.917, 6.932, 2.518], [10.523, 8.479, 9.835], [3.466, 4.857, 3.122], [1.204, 5.889, 0.182], [6.276, 6.21, 5.972], [10.893, 3.803, 10.165], [0.731, 5.193, 4.488], [5.947, 4.117, 4.164], [6.476, 8.225, 0.735], [6.381, 2.26, 2.148], [4.699, 0.452, 9.113], [3.678, 2.62, 1.185], [5.592, 5.019, 8.211], [2.252, 7.529, 9.058], [0.966, 1.887, 0.991], [3.146, 0.016, 3.021], [9.692, 6.162, 9.864], [8.878, 1.22, 2.72], [7.106, 10.823, 10.204], [4.757, 6.582, 10.134], [5.424, 4.719, 1.201], [0.874, 4.126, 1.99], [7.701, 2.418, 10.141], [7.657, 8.701, 5.937], [6.132, 2.633, 7.14], [0.423, 10.105, 2.111], [8.374, 9.749, 3.697], [9.391, 5.972, 5.126], [6.714, 10.559, 1.73]], "Ta": [[10.542, 1.785, 5.345], [10.677, 0.962, 1.925], [9.695, 7.292, 8.373], [10.522, 7.082, 0.552], [2.892, 6.854, 10.623], [1.408, 9.397, 9.477], [1.495, 3.788, 0.229], [7.382, 5.94, 4.283], [3.75, 1.579, 10.502], [5.4, 4.82, 10.186], [2.584, 4.726, 4.733], [5.735, 4.33, 6.497], [9.303, 4.557, 6.857], [8.946, 4.088, 10.508], [4.848, 3.602, 2.556], [5.603, 9.51, 10.714]]}}, "structure_relaxed_by_dft": {"cubic_cell_side_angstrom": 10.906, "positions_angstrom": {"Hf": [[2.649, 1.092, 4.68], [9.991, 8.758, 3.058], [9.109, 10.313, 9.416], [6.601, 7.806, 7.279], [7.821, 10.657, 5.563], [6.644, 1.372, 8.581], [0.357, 6.802, 5.592], [6.882, 8.569, 2.665], [2.5, 9.678, 1.565], [0.785, 9.927, 6.409], [7.752, 1.222, 0.912], [3.712, 8.257, 4.544], [10.216, 4.847, 2.939], [5.212, 0.43, 2.921], [7.737, 2.655, 3.943], [4.378, 10.258, 7.256]], "O": [[3.804, 8.615, 0.249], [8.552, 1.745, 5.576], [5.537, 8.857, 8.878], [6.587, 0.896, 4.365], [9.305, 2.802, 1.071], [1.386, 8.26, 0.399], [9.939, 10.752, 5.764], [0.106, 8.166, 7.249], [7.263, 5.0, 10.384], [2.473, 6.693, 5.347], [2.438, 9.781, 7.895], [3.204, 4.828, 10.493], [9.258, 8.399, 1.161], [8.26, 8.637, 8.556], [5.901, 6.917, 3.48], [2.886, 8.152, 2.757], [2.527, 9.688, 5.286], [8.518, 0.716, 8.139], [5.147, 2.799, 9.875], [8.188, 6.339, 7.55], [10.586, 3.238, 6.573], [0.171, 8.587, 4.765], [2.166, 10.679, 10.528], [9.513, 5.379, 1.07], [7.69, 4.191, 5.696], [8.802, 3.92, 8.482], [6.371, 10.789, 7.078], [9.53, 0.251, 0.346], [0.512, 1.127, 3.698], [4.174, 2.118, 3.66], [3.856, 4.374, 6.082], [5.283, 9.428, 3.672], [0.082, 10.453, 8.516], [8.059, 4.59, 3.063], [3.998, 0.822, 6.056], [1.879, 2.985, 4.821], [8.356, 7.278, 3.319], [4.839, 8.49, 6.336], [4.454, 0.071, 0.792], [10.699, 5.793, 7.336], [9.835, 3.157, 4.038], [1.195, 0.986, 6.214], [2.296, 2.458, 9.729], [10.864, 6.918, 2.517], [10.471, 8.448, 9.808], [3.456, 4.862, 3.115], [1.22, 5.872, 0.248], [6.245, 6.189, 5.93], [10.899, 3.797, 10.129], [0.724, 5.191, 4.453], [5.898, 4.08, 4.169], [6.475, 8.194, 0.688], [6.343, 2.256, 2.135], [4.672, 0.455, 9.054], [3.602, 2.678, 1.14], [5.575, 5.052, 8.178], [2.244, 7.496, 9.03], [1.025, 1.876, 0.949], [3.135, 10.899, 3.022], [9.679, 6.114, 9.837], [8.794, 1.217, 2.743], [7.073, 10.791, 10.179], [4.768, 6.594, 10.135], [5.407, 4.723, 1.195], [0.895, 4.089, 2.007], [7.721, 2.401, 10.153], [7.634, 8.662, 5.939], [6.131, 2.645, 7.138], [0.403, 10.113, 2.082], [8.349, 9.717, 3.688], [9.37, 5.935, 5.115], [6.695, 10.502, 1.739]], "Ta": [[10.506, 1.779, 5.339], [10.605, 1.073, 1.886], [9.653, 7.26, 8.356], [10.469, 7.049, 0.56], [2.886, 6.846, 10.61], [1.398, 9.362, 9.44], [1.552, 3.779, 0.235], [7.365, 5.921, 4.256], [3.721, 1.579, 10.436], [5.412, 4.825, 10.143], [2.56, 4.7, 4.717], [5.698, 4.318, 6.462], [9.266, 4.537, 6.83], [8.965, 4.025, 10.475], [4.824, 3.597, 2.537], [5.559, 9.474, 10.663]]}}, "run_times": ["melt and quench on the learned potential PET-MAD-S 1.6, 6 runs (104 atoms): 3,476 to 8,407 s each on 4 vCPUs (AMD EPYC, Intel Xeon).", "r²SCAN+rVV10 relaxation in VASP, 6 runs (104 atoms): 441 to 1,203 s each on 16 vCPUs (AMD EPYC, Intel Xeon).", "r²SCAN response to a field in VASP, 4 runs (104 atoms): 1,028 to 2,195 s each on 16 vCPUs (AMD EPYC, Intel Xeon).", "r²SCAN+rVV10 force constants in VASP, 4 runs (104 atoms): 610 to 829 s each on 16 vCPUs (AMD EPYC, Intel Xeon).", "r²SCAN+rVV10 elastic constants in VASP, 6 runs (104 atoms): 744 to 1,402 s each on 16 vCPUs (AMD EPYC, Intel Xeon).", "HSE06 levels in VASP, 4 runs (104 atoms): 183 to 385 s each on 16 vCPUs (AMD EPYC, Intel Xeon).", "r²SCAN optical spectrum in VASP, 4 runs (104 atoms): 587 to 793 s each on 16 vCPUs (AMD EPYC, Intel Xeon)."]}